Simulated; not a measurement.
{"formula": "Ag2Cr2AsS6", "space_group": "C2/m", "property": "refractive index and optical absorption", "method": {"name": "r²SCAN by independent particles, moved to HSE06's gap, without excitons, local fields, phonons or spin–orbit coupling", "program": "dft", "known_error": "We have no test on magnets, and in our tests on 54 other crystals with direct gaps over 1.2 eV, it missed the refractive index measured below the gap by 3% on average."}, "notes": ["In a magnet one shift for all transitions is crude, and those within an ion's own shell, which colour many such crystals, are missing.", "HSE06 can open a false gap in a magnetic chalcogenide, pnictide or intermetallic compound of V, Cr, Fe, Co or Ni that is really a metal, or make a real gap far too wide: in one of our tests three times the measured one.", "The onsets share the error of HSE06's gap. In our tests on 44 magnetic insulators of 3d metals, HSE06 missed the measured gap, mostly an edge of absorption, by 0.7 eV on average, and was usually too wide.", "The remaining notes are on the crystal's structure and ground state.", "r²SCAN can choose the wrong magnetic order, or give one to a crystal that really has none."], "caution": "Some of these results are doubtful; see the notes after them.", "structure": {"cell": {"a": 6.128, "b": 10.544, "c": 6.986, "beta": 92.98}, "sites": [["Ag", "4g", 0, 0.1484, 0], ["Cr", "4h", 0, 0.3384, 0.5], ["As", "2c", 0, 0, 0.5], ["S", "4i", 0.3484, 0, 0.6888], ["S", "8j", 0.1605, 0.1715, 0.3155]], "relaxed_in": "r²SCAN", "starting_structure": "a calculated one from the Alexandria database"}, "values": {"refractive_index_at_long_wavelengths": 3.08, "electronic_permittivity": 9.46, "refractive_index_at_589_nm": 3.89, "refractive_index_at_589_nm_by_polarisation": {"along c": 3.27, "along b": 4.02, "perpendicular to the bc plane": 4.3}, "birefringence_at_long_wavelengths": 0.273, "birefringence_at_589_nm": 1.036, "abbe_number": null, "onset_of_direct_absorption_at_1_per_μm_eV": 1.21, "onset_above_band_gap_eV": 0.29, "onset_of_direct_absorption_at_10_per_μm_eV": 2.24, "direct_absorption_at_589_nm_per_μm": 6.1, "efficiency_of_an_ideal_solar_cell_0.5_μm_thick_by_direct_absorption_percent": 18.4}, "ground_state": {"method": "r²SCAN", "program": "dft", "energy_above_hull_meV_per_atom": 38, "magnetic_order": "antiferromagnetic"}, "notes_on_the_results": {"notes": ["Every transition is moved up by 0.32 eV, which makes the least direct gap 1.20 eV, as in HSE06. The band gap in HSE06 is 0.92 eV, and without phonons nothing is absorbed between the two.", "The transition across r²SCAN's least direct gap is weak: its Kane energy 2|p|²/m is 0.02 eV, as a mean over polarisations. The first transition at that point whose mean Kane energy is 1 eV or more lies 1.29 eV higher.", "Some polarisation reaches 1 per μm at 1.20 eV, and each has done so by 1.81 eV. But they don't all reach it at once until 1.99 eV.", "Up to 8 eV, the mean ε₂, smoothed, has peaks of 0.63 at 1.3 eV, 9.5 at 2.6 eV and 10 at 4.8 eV.", "Light of 589 nm lies above the direct gap, so the index there is the real part of a complex one, which we haven't tested and which can change fast with the wavelength. The mean index rises by 0.2903 from 656 to 486 nm, for an Abbe number of 10.0, which doesn't count, since the crystal absorbs at or near those wavelengths.", "Sunlight (AM1.5G) offers 52.1 mA/cm² above the band gap of 0.92 eV, of which a film 500 nm thick on a mirror, with no reflection at its front, absorbs 32.4 by direct transitions. With only the radiative loss of a perfect absorber with that gap, a film's efficiency would be 18.4%.", "The remaining notes are on the crystal's structure and ground state.", "Without a U, the gap in r²SCAN of a compound with moments on an open d shell can be several times too narrow."]}, "run_times": {"this_property": ["HSE06 single point with band energies (22 atoms, 24 k-points, bands at 5 k-points, spin-polarised): 1.7 min on 16 vCPUs (AMD EPYC).", "PBEsol+U single point (22 atoms, 9 k-points, spin-polarised): 10 s on 4 vCPUs (AMD EPYC).", "HSE06 single point (22 atoms, 24 k-points, spin-polarised): 8.4 min on 16 vCPUs (AMD EPYC).", "r²SCAN single point with independent-particle optics, 2 runs (22 atoms, 96 k-points, spin-polarised): 29 s (1 k-point for the optics, 51 empty bands) and 18 min (106 empty bands) on 16 vCPUs (AMD EPYC).", "Together these used 7.6 vCPU-hours."]}}